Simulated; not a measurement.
{"formula": "KTiO(AsO4)", "space_group": "Pna2_1", "property": "the electronic and static permittivities, Born charges and optical vibrations at Γ", "method": {"name": "the dielectric response, starting from the crystal as relaxed in PBE0", "program": "our DFT code", "run_in": "PBE0", "as_run": ["Our DFT code calculated the response to a field and the vibrations at Γ by perturbation theory in PBE0, for the relaxed crystal. The force constants come from a coarser k-mesh than usual, and are corrected by the change that r²SCAN shows between the two."], "by_quantity": ["birefringence: PBE0, of the electrons alone, at long wavelengths; in size", "refractive index: PBE0, of the electrons alone, at long wavelengths"], "in_general": "Perturbation theory gives the electronic permittivity and, except in most magnets, the Born charges. Where it can't take the ground state's functional, another stands in. Harmonic vibrations give the ions' part. Against measurements, r²SCAN's electronic permittivity was typically 5% off (HSE06's 2%), at worst 31% high or 66% low, and the top frequency 3%. Across 120 crystals, r²SCAN's static permittivity was typically 4% off below 20, and 21% above. Our DFT code gives the electrons' response and force constants. A repeat uses VASP. Our own scripts take slopes where runs give only forces or Berry phases, impose symmetry and sum rules, find the modes, and apply Gonze and Lee's formulas."}, "notes": ["Our DFT code calculated the response to a field and the vibrations at Γ by perturbation theory in PBE0, for the relaxed crystal. The force constants come from a coarser k-mesh than usual, and are corrected by the change that r²SCAN shows between the two."], "values": {"electronic_permittivity": 3.18, "static_permittivity": 15.7, "refractive_index": 1.783, "birefringence": 0.083, "lowest_optical_vibration_at_Γ_in_cm⁻¹": 43, "highest_vibration_at_Γ_without_the_longitudinal_shift_in_cm⁻¹": 967, "highest_vibration_at_Γ_with_the_longitudinal_shift_in_cm⁻¹": 969}, "structure": {"cell": {"a": 13.161, "b": 6.591, "c": 10.782}, "sites": [["K", "4a", 0.1079, 0.2022, 0], ["K", "4a", 0.1253, 0.7798, 0.2565], ["Ti", "4a", 0.1278, 0.5068, 0.5635], ["Ti", "4a", 0.2461, 0.769, 0.8152], ["As", "4a", 0.0019, 0.3326, 0.3063], ["As", "4a", 0.1811, 0.0087, 0.5553], ["O", "4a", 0.0079, 0.5359, 0.6725], ["O", "4a", 0.0139, 0.4999, 0.4206], ["O", "4a", 0.0991, 0.8217, 0.8286], ["O", "4a", 0.106, 0.1856, 0.2873], ["O", "4a", 0.1072, 0.2093, 0.5847], ["O", "4a", 0.1088, 0.8073, 0.5201], ["O", "4a", 0.2174, 0.5612, 0.6772], ["O", "4a", 0.2201, 0.4544, 0.4278], ["O", "4a", 0.24, 0.5423, 0.933], ["O", "4a", 0.2419, 0.4668, 0.1772]], "relaxed_in": "PBE0", "starting_structure": "a measured one from the Crystallography Open Database"}, "notes_on_the_results": {"notes": ["Electronic permittivity ε∞, with the ions held: 3.07 along a, 3.10 along b and 3.37 along c, with a mean of 3.18. Well below the gap and above the vibrations, the mean gives a refractive index of 1.783, and the birefringence is 0.083.", "Born charges in e, as means over directions, with their range over an element's sites: K +1.23 to +1.24, Ti +5.39 to +5.66, As +3.80 to +3.84, O −2.65 to −1.92.", "Static permittivity, with the ions free and the cell held: 12.5 along a, 13.4 along b and 21.4 along c, with a mean of 15.7. Of the 12.6 that the ions add to the mean, 1.38 comes from the vibration at 229 cm⁻¹ (kinetic energy 74% O, 15% As and 10% Ti). The lowest vibration that adds 0.1 or more is at 43 cm⁻¹ (51% O, 22% As and 22% Ti), and adds 0.15. The polar vibrations' mean frequency, weighted by what each adds and taken over inverse squares, is 144 cm⁻¹.", "Optical vibrations at Γ, without the longitudinal shift, run from 43 to 967 cm⁻¹, and number 189. The lowest one's kinetic energy is 51% O, 22% As and 22% Ti, and the highest one's 85% O and 11% As. With the field that a long polar wave brings, the highest frequency in any direction is 969 cm⁻¹."]}, "run_times": {"this_calculation": ["Our DFT code, PBE0 DFPT Γ-point phonons with their ground state (64 atoms, 4 k-points): 3.0 h on 32 vCPUs (AMD EPYC).", "Our DFT code, r²SCAN DFPT Γ-point phonons with their ground state, 2 runs (64 atoms): 2.7 min (4 k-points) and 14 min (12 k-points) on 16 vCPUs.", "Our DFT code, PBE0 single point (64 atoms, 4 k-points): 75 s on 16 vCPUs (AMD EPYC).", "Our DFT code, PBE0 DFPT permittivity and Born charges with their ground state (64 atoms, 4 k-points): 14 min on 32 vCPUs (AMD EPYC).", "Together these used 110 vCPU-hours."]}}